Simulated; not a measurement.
{"formula": "Ag2ZrF7", "space_group": "C2/c", "property": "orbital make-up of the electronic states", "method": {"name": "r²SCAN, with Löwdin's projections of the states", "program": "our DFT code", "known_error": "In our tests on 61 crystals, our DFT code and VASP agreed within 0.05 eV on a centre and 1 point on a share nine times in ten, but another choice of orbitals often changes a share by 10 to 60% of itself, and typically moves a centre by 0.1 eV, or by 0.3 for an early metal's d and 0.7 for a metal's p."}, "notes": ["Our DFT code projects the states on free atoms' orbitals, made orthogonal by Löwdin's method, and our own script averages over energy, so counts and shares are approximate.", "A shell's centre is the mean energy of the middle 80% of its filled states, over all its element's atoms, and its marks are the means around their 10% and 90% points. Its count includes its share of the bonds, so a formally empty shell has one too.", "What a shell has below the lowest energy that is counted, as in the 2s bands of N, O and F, is left out, so its count can be short.", "Energies are from the valence-band top, and states are counted down to −12 eV. A shell may have gaps between its marks, so its centre is a mean and needn't be a level. Weight in a distant band can pull a mark far out, and the centre too.", "The shares of the highest filled and the lowest empty state are means over any states that are degenerate with them. Those within 0.3 eV can differ, since a flatter band nearby can outweigh that state.", "The rest of the states lies in shells that aren't named, such as most elements' outer s, or in no orbital, as between the atoms. Most metals' empty p shells aren't projected on, so their neighbours' counts and shares take in part of that weight.", "The remaining notes are on the crystal's structure and ground state.", "r²SCAN can choose the wrong magnetic order, or give one to a crystal that really has none."], "caution": "The crystal's structure or ground state is in some doubt; see the notes after the results.", "structure": {"cell": {"a": 11.917, "b": 6.282, "c": 7.421, "beta": 120.16}, "sites": [["Ag", "8f", 0.1642, -0.004, 0.228], ["Zr", "4e", 0, 0.5062, 0.25], ["F", "4e", 0, 0.8852, 0.25], ["F", "8f", 0.076, 0.3576, 0.0548], ["F", "8f", 0.1218, 0.2631, 0.4207], ["F", "8f", 0.1845, 0.3681, 0.8259]], "relaxed_in": "r²SCAN", "starting_structure": "a calculated one from the Alexandria database"}, "values": {"filled_shells": {"Ag 4d": {"electrons_per_atom": 9.6, "centre_eV": -1.55, "lower_mark_eV": -3.9, "upper_mark_eV": -0.6}, "Zr 4d": {"electrons_per_atom": 1.5, "centre_eV": -4.69, "lower_mark_eV": -5.7, "upper_mark_eV": -2.4}, "F 2p": {"electrons_per_atom": 5.6, "centre_eV": -3.57, "lower_mark_eV": -5.3, "upper_mark_eV": -1.6}}, "shares_within_0.3_eV_of_the_valence_band_top_percent": {"Ag 4d": 71, "F 2p": 26, "Zr 4d": 1, "the rest": 2}, "shares_within_0.3_eV_of_the_conduction_band_bottom_percent": {"Ag 4d": 65, "F 2p": 30, "Zr 4d": 1, "the rest": 4}, "shares_of_the_highest_filled_state_percent": {"Ag 4d": 71, "F 2p": 26, "Zr 4d": 1, "the rest": 2}, "shares_of_the_lowest_empty_state_percent": {"Ag 4d": 70, "F 2p": 25, "Zr 4d": 2, "the rest": 3}, "other_spins_edge_below_the_valence_band_top_eV": 0.14, "other_spins_edge_above_the_conduction_band_bottom_eV": 3.55, "top_and_bottom_have_opposite_spins": false}, "ground_state": {"method": "r²SCAN", "program": "our DFT code", "energy_above_hull_meV_per_atom": 16, "magnetic_order": "ferromagnetic", "kind_of_order_is_decided_in_this_method": false}, "notes_on_the_results": {"notes": ["The remaining notes are on the crystal's structure and ground state.", "The magnetic order is undecided, since the lowest states are too close to rank with confidence.", "The gap depends on the order: in r²SCAN and on the same k-points, another state, with opposed spins and no net moment, has a gap that is 0.12 eV wider.", "Without a U, the gap in r²SCAN of a compound with moments on an open d shell can be several times too narrow."]}, "run_times": {"this_property": ["Our DFT code, r²SCAN single point with density of states (20 atoms, 180 k-points, 1,089-point k-mesh for the density of states, spin-polarised): 1.8 min on 16 vCPUs (AMD EPYC)."]}}